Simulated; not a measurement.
{"formula": "Ca8AsP3I4", "space_group": "R-3m", "property": "point defect", "of": {"defect": "Pr on Ca's site", "site": ["Ca", "6c", 0, 0, 0.2697]}, "method": {"name": "HSE06 supercell at one k-point, with the atoms held where r²SCAN+rVV10 left them after a search in PBEsol, and corrected for its size, with the 4f electrons of Pr held in the core, as many as Pr³⁺ has", "program": "VASP 6.6.1, with our DFT code for the band gap and the permittivities, and pydefect 0.10.1 for the correction", "known_error": "This sort of defect wasn't checked systematically, but donors' levels deeper than 0.1 eV were 0.3 eV from measured ones on average, and anion vacancies' 0.5 eV; any level at which the 4f shell of Pr gains or loses an electron is missing, and so is any charge that needs one."}, "notes": ["Charges from +1 to −3 were calculated, in a supercell of 64 atoms whose images lie 12.4 Å apart. There, at one mean-value k-point, away from Γ, VASP relaxed 21 defect structures with PBEsol, and then, with r²SCAN+rVV10, the best at each charge that the defect held. A relaxation stops, often at its first step in the second functional, once it is predicted to gain under 4 meV more in the first or 8 meV in the second, and that gain is counted. One that runs out of steps may have up to 50 meV left. The size correction (after Kumagai and Oba) uses a static permittivity of 9.9 to 11.7 by axis. Of two sites it is on the one that is lowest at a charge of +1, by 0.01 eV in PBEsol. Its other charges were started only there, and on another site its levels may differ.", "Only the nearest neighbours are listed, so longer bonds may be left out.", "The remaining notes are on the crystal's structure and ground state.", "The gap in r²SCAN+rVV10 is typically 20 to 30% too narrow, by our tests."], "caution": "Some of these results are doubtful; see the notes after them.", "values": {"host_band_gap_eV": 2.27, "stable_charges": [1, 0], "further_charges_may_be_stable": true, "transition_levels": [{"charges": "+1/0", "above_valence_band_eV": 2.11, "below_conduction_band_eV": 0.15}]}, "structure": {"cell": {"a": 8.6, "c": 22.118}, "sites": [["Ca", "6c", 0, 0, 0.2697], ["Ca", "18h", 0.1648, 0.8352, 0.6026], ["As", "3a", 0, 0, 0], ["P", "9e", 0.5, 0, 0], ["I", "3b", 0, 0, 0.5], ["I", "9d", 0.5, 0, 0.5]], "relaxed_in": "r²SCAN+rVV10", "starting_structure": "a calculated one from the Alexandria database"}, "ground_state": {"method": "r²SCAN+rVV10", "program": "our DFT code", "energy_above_hull_meV_per_atom": 1, "magnetic_order": "none"}, "notes_on_the_results": {"notes": ["VASP then ran HSE06 on four of the defect's structures and on the perfect cell, with the atoms held. Those are the states that were stable in r²SCAN or might become so, and the hybrid hasn't tested any other charge. The valence-band top is the perfect cell's highest level, moved by r²SCAN's step from its k-point to the true top, and the gap of 2.3 eV is HSE06's by our DFT code. These values leave out spin–orbit coupling, which narrows the ground state's gap by 0.06 eV.", "As the Fermi level rises through the gap, the defect's charge goes from +1 to 0. (+1/0) lies 2.11 eV above the valence-band top and 0.15 eV below the conduction-band bottom. No negative state was found to be stable in the gap (but no starting structure put a second electron into the first one's distortion).", "Counting from the valence-band top, the study from r²SCAN+rVV10's energies, in the same gap, has (+1/0) at 1.97 eV. That study's energy at a charge of 0 isn't plain r²SCAN's, whose self-interaction tends to spread a carrier. The trapped electron's energy is taken from its orbital, as calculated in the same structure without that carrier. Not all of that study's levels are settled.", "At a charge of +1, it has 3 P at 2.81 Å and 3 I at 3.42 Å, where Ca had 3 P at 2.85 Å and 3 I at 3.37 Å. At a charge of 0, with one unpaired electron and 49% of the atoms' spin on one Pr, it has 3 P at 2.84 Å and 3 I at 3.44 Å, where Ca had 3 P at 2.85 Å and 3 I at 3.37 Å.", "The 4f electrons of Pr are held in the core, so any band edge, level or trapping that they would bring is left out. At a charge of −1 the extra electrons spread widely from each of the search's usual starting structures that settled in PBEsol, whose conduction band lies too low. So four distorted starting structures were relaxed again at a k-point where that band lies 0.35 eV higher. None gave a settled structure with those electrons localised in the gap. A DX centre isn't ruled out."]}, "run_times": {"this_property": ["Our DFT code, r²SCAN single point, 2 runs (16 atoms): 11 s (25 k-points) and 24 s (108 k-points) on 4 vCPUs (Intel Xeon).", "Our DFT code, r²SCAN single point with band energies (16 atoms, 25 k-points, bands at 35 k-points): 10 s on 16 vCPUs (Intel Xeon).", "Our DFT code, r²SCAN single point with band energies, 2 runs (16 atoms): 10 s (25 k-points, bands at 3 k-points) and 22 s (50 k-points, bands at 4 k-points) on 4 vCPUs (Intel Xeon).", "Our DFT code, HSE06 single point (16 atoms, 25 k-points): 54 s on 16 vCPUs (Intel Xeon).", "Our DFT code, r²SCAN DFPT Γ-point phonons, permittivity and Born charges with their ground state (16 atoms, 50 k-points, further k-points of its own for the field's response): 1.8 min on 16 vCPUs (Intel Xeon).", "pydefect, finite-size charge corrections, 30 runs: 1 to 3 s each on 4 vCPUs, summing to 60 s.", "Its runs, timed or not, include those on the perfect crystal, and the semilocal search for the defect's structures."]}}